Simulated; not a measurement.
{"formula": "LuMn4Al8", "space_group": "I4/mmm", "property": "electric field gradients and quadrupole couplings", "method": {"name": "r²SCAN", "program": "dft", "known_error": "In our tests on 74 crystals, none a known magnet or with a U, 83 quadrupole couplings lay typically 10% from the measured ones, but small ones can be far off, and in four salts with nearly degenerate d orbitals Fe's Mössbauer splittings were mostly 1.6 to 3 times too large."}, "notes": ["The gradients are for atoms at rest. Vzz is the tensor's principal value of largest size. A coupling is the size of eQVzz/h, for the isotope's tabulated quadrupole moment Q (Stone, IAEA, INDC(NDS)-0833, 2021). A site's number counts its element's sites in the structure's order.", "Spin–orbit coupling is left out, which can move the gradients at and beside Lu. In our tests it moved some heavy elements' by next to nothing, and Bi's in Bi₂Se₃ by over half.", "The gradients are those of the magnetic state, whose order, uneven filling of the orbitals or slight distortion can give a site a gradient or an asymmetry that the structure's symmetry forbids. Where it makes a site's atoms differ, the largest is given. An NQR line leaves out the hyperfine field of that order, which would split it.", "The remaining notes are on the crystal's structure and ground state.", "A non-collinear magnetic order, of which none was calculated, may be lower.", "r²SCAN can give a metal moments that are too large, or that the real one lacks, and can choose the wrong order."], "caution": "Some of these results are doubtful; see the notes after them.", "structure": {"cell": {"a": 8.835, "c": 5.066}, "sites": [["Lu", "2a", 0, 0, 0], ["Mn", "8f", 0.25, 0.25, 0.25], ["Al", "8i", 0.3405, 0, 0], ["Al", "8j", 0.2804, 0.5, 0]], "relaxed_in": "r²SCAN", "starting_structure": "a calculated one from the Materials Project"}, "values": {"sites": {"Lu": {"Vzz_1e21_V_per_m2": 4.17, "asymmetry": 0.0, "isotope": "175Lu", "quadrupole_coupling_size_MHz": 352, "highest_NQR_line_MHz": 75.4}, "Mn": {"Vzz_1e21_V_per_m2": -3.18, "asymmetry": 0.29, "isotope": "55Mn", "quadrupole_coupling_size_MHz": 25.4, "highest_NQR_line_MHz": 7.5}, "Al1": {"Vzz_1e21_V_per_m2": -2.32, "asymmetry": 0.15, "Vzz_axis": "at right angles to c", "isotope": "27Al", "quadrupole_coupling_size_MHz": 8.23, "highest_NQR_line_MHz": 2.46}, "Al2": {"Vzz_1e21_V_per_m2": 3.12, "asymmetry": 0.88, "Vzz_axis": "at right angles to c", "isotope": "27Al", "quadrupole_coupling_size_MHz": 11.1, "highest_NQR_line_MHz": 2.98}}}, "ground_state": {"method": "r²SCAN", "program": "dft", "energy_above_hull_meV_per_atom": 0, "magnetic_order": "antiferromagnetic"}, "notes_on_the_results": {"notes": ["By Löwdin's projections, Al1's p orbital along the axis of Vzz holds 0.87 electrons, and the two across it 0.71 each on average; Al2's p orbital along the axis of Vzz holds 0.68 electrons, and the two across it 0.86 each on average. These counts move charge from anions to cations, so they compare only between sites with like neighbours, and to about 0.03 electron. In our tests an imbalance of under 0.2 electron followed the gradient poorly.", "At Lu and Mn, a coarser mesh of k-points may change the gradient by up to a quarter, or by 0.04 × 10²¹ V/m² where it is small.", "Where the asymmetry is near 1, Vzz's sign and axis say little.", "The remaining notes are on the crystal's structure and ground state.", "Against the structure on which the magnetic orders were first compared, the lowest one's relaxation strains the crystal by up to 2.5%."]}, "run_times": {"this_property": ["r²SCAN single point with electric field gradients, 2 runs (26 atoms, spin-polarised): 17 s (128 k-points) and 26 s (250 k-points) on 16 vCPUs (AMD EPYC).", "r²SCAN single point (26 atoms, 250 k-points, spin-polarised): 35 s on 16 vCPUs (AMD EPYC).", "Together these used 21 vCPU-minutes."]}}